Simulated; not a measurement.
{"material": "amorphous Ge₆₀Bi₃₄Si₆ oxide", "nominal_atomic_percent": {"Bi": 12.01, "Ge": 21.2, "O": 64.66, "Si": 2.12}, "how_its_cells_were_made": "The learned potential PET-MAD-S 1.6 cooled 6 melts of about 99 atoms (starting temperature 3400 to 4100 K) at 75 to 91 K/ps, with its pressure corrected to DFT's, to 45% of their starting temperature, and then to 300 K in a few ps. VASP, in r²SCAN+rVV10 without spin, then relaxed each glass's atoms and volume at 0 K. Springs kept the hot anions from pairing. So fast a quench leaves more disorder than a real glass has, and the composition may really crystallise or unmix.", "cell": "Number 4 of 6. One cell's values scatter about the glass's.", "atoms_in_the_cell": {"Bi": 12, "Ge": 21, "O": 64, "Si": 2}, "structure": {"method": "A learned potential's quench, last relaxed in r²SCAN+rVV10 by our DFT code.", "cubic_cell_side_angstrom": 11.473, "positions_angstrom": {"Bi": [[6.44, 10.09, 7.94], [6.89, 0.79, 10.83], [0.62, 10.92, 3.48], [8.17, 4.47, 10.28], [5.18, 3.45, 5.11], [10.98, 3.89, 8.12], [11.29, 6.35, 10.49], [3.74, 1.29, 8.73], [6.09, 6.99, 6.08], [1.54, 6.49, 6.91], [3.68, 0.69, 1.81], [2.68, 5.3, 2.09]], "Ge": [[9.1, 2.03, 4.64], [6.06, 3.29, 1.7], [9.96, 8.7, 2.52], [5.25, 8.67, 3.31], [8.84, 4.91, 5.92], [2.22, 1.82, 5.59], [4.08, 4.64, 7.88], [0.07, 1.15, 0.38], [3.24, 9.87, 10.57], [8.89, 2.1, 1.49], [10.81, 0.97, 6.98], [9.6, 10.14, 10.54], [9.51, 7.93, 5.47], [6.63, 0.37, 4.96], [2.81, 9.24, 7.39], [8.49, 7.15, 0.42], [4.51, 4.83, 10.83], [5.69, 8.75, 0.49], [7.58, 10.53, 2.13], [3.76, 10.91, 5.41], [1.66, 8.69, 1.59]], "O": [[3.3, 7.55, 7.51], [10.18, 1.89, 8.28], [3.38, 3.49, 10.44], [6.82, 0.18, 3.26], [1.51, 7.03, 1.98], [7.41, 1.97, 5.16], [4.76, 8.98, 10.46], [5.65, 0.42, 8.61], [9.27, 6.94, 10.29], [3.54, 11.44, 11.25], [4.72, 10.12, 4.1], [8.29, 0.42, 1.03], [10.82, 11.34, 10.96], [5.53, 1.69, 1.18], [1.24, 2.01, 10.8], [0.61, 2.01, 6.2], [8.23, 10.85, 9.7], [9.01, 4.5, 7.61], [2.34, 9.84, 5.77], [2.36, 4.84, 8.03], [7.25, 10.77, 6.16], [9.81, 0.71, 5.58], [6.35, 10.4, 0.71], [5.93, 4.12, 0.1], [8.35, 5.36, 0.63], [9.14, 10.19, 2.9], [2.45, 0.57, 4.32], [9.34, 7.19, 2.0], [2.99, 0.75, 6.79], [3.85, 5.97, 0.46], [4.61, 2.98, 7.7], [9.97, 6.24, 5.69], [7.68, 3.13, 2.32], [10.42, 4.39, 10.1], [4.43, 8.48, 1.73], [10.6, 9.22, 9.41], [10.52, 2.44, 0.89], [6.76, 7.46, 0.06], [10.6, 8.44, 4.18], [4.58, 5.28, 6.31], [9.62, 1.55, 3.08], [6.86, 8.89, 2.62], [1.99, 8.93, 11.35], [7.16, 5.18, 5.53], [9.66, 3.63, 5.04], [4.53, 9.94, 6.86], [1.07, 0.54, 1.7], [9.93, 8.82, 6.91], [7.81, 8.03, 5.25], [4.97, 0.87, 5.24], [0.08, 6.25, 8.43], [2.89, 2.62, 1.4], [5.07, 7.23, 4.27], [4.98, 5.38, 9.23], [5.04, 3.98, 2.93], [2.82, 10.26, 8.9], [9.01, 9.13, 0.38], [8.2, 2.54, 11.24], [11.46, 10.94, 7.51], [1.44, 4.52, 0.5], [2.97, 3.29, 5.11], [2.3, 9.81, 2.76], [1.03, 8.63, 7.67], [11.44, 9.33, 1.77]], "Si": [[11.08, 9.4, 7.88], [2.16, 3.14, 0.04]]}}, "density": {"method": "The volume that VASP's r²SCAN+rVV10 gave after the learned potential's quench.", "known_error": "It was 4% from the measured density (root mean square) in 45 oxide glasses and dense films.", "g_per_cm3": 5.62}, "thermal_conductivity": {"method": "Calculated by the harmonic theory of Allen and Feldman, in r²SCAN+rVV10 without spin, by our plane-wave PAW DFT code. That relaxed the cell's atoms again at its volume, to 0.003 eV/Å, and found its force constants by perturbation theory, at 500 eV and Γ. They were interpolated to 4×4×4 wavevectors, with the long-ranged forces of the Born charges. A mode's diffusivity sums its couplings to the others by the heat flux, and we gave that sum's delta function a Gaussian's standard deviation of 1.1 meV, which is four spacings of the lower half of the modes. The modes have Bose–Einstein statistics, and the structure is frozen at every temperature. Anharmonicity, the long free paths of sound waves, any electrons' heat and a film's interfaces are left out.", "known_error": "It usually reads low, and it failed its check on films. For about 55 bulk oxide glasses at room temperature, it gave a median 0.8 of the measured value, and 0.65 to 1.1 for eight in ten. About a quarter of those were measured as diffusivities, which we multiplied by our own heat capacities. For 19 oxide and nitride films the median was 0.8 too, but that range was 0.5 to 1.6, and it predicted the changes between one laboratory's films no better than assuming none. In–Zn and In–Ga–Zn oxides read 0.45 to 0.75, and no oxide of Hf or Zr could be checked. Other temperatures are nearly unchecked, and the cold values can be much lower still, as Si₃N₄'s was at 100 K.", "cautions": ["Some of these results are doubtful; see the notes after them."], "at_300_k_w_per_m_k": 0.464, "along_x_y_and_z_at_300_k_w_per_m_k": [0.487, 0.473, 0.432], "by_temperature_w_per_m_k": {"100 K": 0.276, "150 K": 0.352, "200 K": 0.403, "250 K": 0.438, "300 K": 0.464, "400 K": 0.497, "500 K": 0.516, "600 K": 0.528}, "notes_on_the_results": {"cautions": ["In this cell, some interpolated modes away from Γ are imaginary, and are left out."]}}, "dielectric_response": {"method": "Perturbation theory in r²SCAN+rVV10 by our DFT code, on a shifted 2×2×2 mesh, with the ions' part from the harmonic modes at Γ. One soft mode can dominate that part in a cell.", "known_error": "These weren't themselves checked against measurements. In 356 oxide cells both constants were a median 2% above those of a method in VASP, whose static constant erred by about 25% against measured oxides. That one was 1.6 to 1.8 times too high for five of nine films with much La or Zr, and only 0.4 to 0.6 of the four highest measured constants, those of Nb₂O₅, SrTa₂O₆, LaLuO₃ and a bismuth borate.", "electronic_dielectric_constant": 3.49, "static_dielectric_constant": 11.0, "mean_born_charges_e": {"Bi": 3.68, "Ge": 3.52, "O": -1.95, "Si": 3.42}}, "run_times": ["r²SCAN+rVV10 relaxation, perturbation theory with a field and Allen–Feldman sums in our DFT code (99 atoms): 639 s on 16 vCPUs (AMD EPYC)."]}